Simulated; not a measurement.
{"formula": "Ir3Si4", "space_group": "Pnma", "property": "dilute substitutional solute", "of": {"solute": "P"}, "method": {"name": "r²SCAN supercell, relaxed in a fixed cell and corrected for its strain", "program": "dft", "known_error": "In pure non-magnetic metals, plain r²SCAN missed 22 measured heats of solution by 0.13 eV on average and up to 0.5, 32 changes of volume by 0.6 Å³ and up to 3.8, with transition metals' the worst, and 18 bindings with a vacancy by 0.07 eV and up to 0.2, and all three heats at saturation were 0.3 to 0.7 eV too high; no compound was checked."}, "notes": ["One atom of P took the place of one of Si or Ir in a supercell of 112 atoms that repeats every 9.4 Å, and the atoms were relaxed in the fixed cell. Each of seven unlike sites was calculated.", "An element's sites are numbered in the order in which the structure lists them.", "The values leave out spin–orbit coupling."], "values": {"replaces": "Si", "site": ["Si", "4c", 0.4092, 0.25, 0.4226], "heat_of_solution_from_its_element_eV": 0.2, "chemical_potential_of_the_replaced_atom_for_that_heat_from_its_element_eV": -0.45, "heat_of_solution_at_saturation_eV": 0.92, "change_of_volume_Å3_per_solute_atom": -0.1}, "structure": {"cell": {"a": 18.9, "b": 3.7, "c": 5.809}, "sites": [["Ir", "4c", 0.0314, 0.25, 0.1964], ["Ir", "4c", 0.1763, 0.25, 0.0012], ["Ir", "4c", 0.3262, 0.25, 0.107], ["Si", "4c", 0.1436, 0.25, 0.3884], ["Si", "4c", 0.27, 0.25, 0.7175], ["Si", "4c", 0.4092, 0.25, 0.4226], ["Si", "4c", 0.4503, 0.25, 0.9738]], "relaxed_in": "r²SCAN", "starting_structure": "a calculated one from the Materials Project"}, "ground_state": {"method": "r²SCAN", "program": "dft", "energy_above_hull_meV_per_atom": 0, "magnetic_order": "none"}, "notes_on_the_results": {"notes": ["Its heat of solution on Si3 is 0.20 eV, counted from black P (space group Cmce; measured enthalpies usually start from red P or else from white P, which lies higher). That is for the growth of the host that favours the solute most, with a chemical potential, counted from the element at 0 K, of −0.45 eV for Si, in equilibrium with solid Ir₄Si₅ from the Materials Project. The heat would be 0.22 eV on Si1, 0.26 eV on Si2, 0.87 eV on Si4, 1.85 eV on Ir1, 3.03 eV on Ir3 and 3.08 eV on Ir2, in the growth that favours each. So those differences needn't be site preferences. The P prefers the site of Si3 to that of Ir1 by 1.75 eV where the host is grown poorest in Si, and the site of Si3 to that of Ir1 by 1.59 eV where it is poorest in Ir. At saturation the heat on Si3 is 0.92 eV, with chemical potentials, counted from the elements at 0 K, of −0.72 eV for P and −0.45 eV for Si, in equilibrium with solid Ir₄Si₅ from the Materials Project and solid IrP₂ from the Materials Project. The higher the heat at saturation, the less dissolves.", "With the P on Si3, relaxing moves the nearest atoms: 6 Ir by 0.01 Å inwards on average; 1 Si by 0.08 Å outwards. The P ends 0.08 Å off the site, and as nearest neighbours has 6 Ir at 2.33 to 2.77 Å and 1 Si at 2.74 Å. By the cell's stress and the host's bulk modulus, each atom of P would hardly change the crystal's volume, by −0.1 Å³. This state has no moments, and no run started with one on the solute.", "On Si1 the P would change the volume by −0.4 Å³, and has 4 Ir at 2.28 to 2.33 Å and 4 Si at 2.65 to 2.71 Å. On Si2 it would change the volume by −0.4 Å³, and has 6 Ir at 2.37 to 2.71 Å and 2 Si at 2.68 Å. On Si4 it would change the volume by −0.1 Å³, and has 4 Ir at 2.39 to 2.45 Å and 5 Si at 2.64 to 2.80 Å. On Ir1 it would change the volume by +5.1 Å³, ends 0.68 Å off the site, and has 5 Si at 2.21 to 2.41 Å.", "No site between the atoms was calculated. Each cell was relaxed again after the P had been pushed 0.3 Å off its place, so that no symmetry could hold it. That gained no more than 0.02 eV. A lower form may still have been missed. Zero-point motion and the entropy of vibrations are left out."]}, "run_times": {"this_property": ["Choice of a supercell, 2 runs: 2 to 3 s each on 16 vCPUs (AMD EPYC).", "r²SCAN single point (28 atoms, 432 k-points): 32 s on 16 vCPUs (AMD EPYC).", "r²SCAN single point, 16 runs: from 31 s (28 atoms, 432 k-points) to 6.2 min (112 atoms, 108 k-points) on 16 vCPUs (AMD EPYC), summing to 55 min.", "r²SCAN relaxation in a fixed cell, 21 runs (112 atoms, 16 k-points): from 63 s (7 steps) to 3.4 min (8 steps) on 16 vCPUs (AMD EPYC), summing to 43 min.", "Together these used 26 vCPU-hours.", "Its runs, timed or not, include those on the perfect crystal, but not any shared ones behind its elements' energies and its competing phases."]}}